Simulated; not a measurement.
{"title": "Co-reactant's ligand exchange, on amorphous SiO₂ with 4.1 OH per nm²: first SiMeCl₃ binds at O–H and loses Cl as HCl; and in this step H₂O replaces the grafted group's Cl with OH, releasing HCl", "sort": "co-reactant's ligand exchange", "process": "Steps of this sort occur in a co-reactant's half-cycle of atomic layer deposition. These molecules and this surface are one of many combinations that were calculated for comparison, and need not be a working process.", "equation": "O–SiMeCl₂* + H₂O → O–SiMeCl(OH)* + HCl", "notation": "A star marks what is bound to the surface. The atoms before a grafted atom count the surface's hydrogens that its ligands have taken, and it may be bonded to more. Me is methyl.", "surface": "amorphous SiO₂ with 4.1 OH per nm², carrying the product of O–H* + SiMeCl₃ → O–SiMeCl₂* + HCl. Its Si atom is bonded to one O of the face's own", "molecules": ["SiMeCl₃, trichloro(methyl)silane", "H₂O, water", "HCl, hydrogen chloride"], "series": [{"series": "on several surfaces: first SiMeCl₃ binds at X–H and loses Cl as HCl; and in this step H₂O replaces the grafted group's Cl with OH, releasing HCl", "what_changes": "the surface", "here": "amorphous SiO₂ with 4.1 OH per nm²"}, {"series": "on amorphous SiO₂ with 4.1 OH per nm²: first SiMeL₃ binds at O–H and loses L as HL; and in this step H₂O replaces the grafted group's L with OH, releasing HL", "what_changes": "the ligand L", "here": "Cl"}, {"series": "on amorphous SiO₂ with 4.1 OH per nm²: first a precursor of Si binds at O–H and loses Cl as HCl; and in this step H₂O replaces the grafted group's Cl with OH, releasing HCl", "what_changes": "the rest of the precursor", "here": "SiMeCl₃"}], "method": {"slab": "The slab was cut from a glass that the learned potential PET-MAD-S 1.6 quenched from the melt, and that r²SCAN+rVV10 relaxed to zero stress. Its lower part is held, and the cut bonds there are capped with H or OH. That potential chose which silanols to condense, and annealed the top, and r²SCAN+rVV10 then chose among several forms. This is one patch of 1.5 nm² of one glass, whose sites differ from each other and from other patches'. It has strained small rings, and hollows about 5 Å deep. For this record DFT relaxed all but the 34 held atoms of the slab's 107 (Si₃₀CH₁₄O₆₀Cl₂), in a periodic cell of 12.05 by 12.04 Å at 91° (1.45 nm²) that is 25 Å high. Any DFT that went into making the slab beforehand, as for its lattice constants, was done in our DFT code, another plane-wave PAW code.", "dft": "Plane-wave PAW DFT in VASP 6.6.1, with a cutoff of 500 eV, the Γ point alone, Gaussian smearing of 0.01 eV and a dipole correction. Each gas is one molecule in a box, at the same cutoff. The PAW datasets are VASP's C_GW_new, Cl_h, H_GW, O_GW_new and Si, whose projectors are applied in real space on slabs. Structures were converged on r²SCAN+rVV10's own forces, to 0.03 eV/Å unless a doubt says otherwise, by our optimiser, in which a learned potential only chooses the next point. Each energy is then a single point from a fresh start, with its total moment held at a whole number. Where a closed shell on a slab had orbitals that polarise easily, or a narrow gap, a start with opposed moments was tried too, and a triplet if that won, if the gap was narrow or, in r²SCAN+rVV10, if one atom had filled and empty levels close together. A molecule with a small gap was tried at other total moments. Other methods began from r²SCAN+rVV10's moments, and on a slab kept an open shell's total. The lowest state is given, and that search can miss a lower one. The values in HSE06-D3(BJ), rev-vdW-DF2 and RPBE are such single points on r²SCAN+rVV10's structures, and not those methods' own minima or saddles. RPBE has no dispersion term, so can put a state that dispersion binds, as it does a large adsorbed molecule, far too high. Short launches in RPBE start each run, seed its spins, and print the charges of r²SCAN+rVV10's orbitals, which they then hold still. Their energies and forces, of which VASP can warn, aren't used.", "search": "Paths were searched with the potential PET-MAD (PET-MAD-S 1.6, learned from r²SCAN without spin), with D3(BJ) added. From 5 choices of reacting atoms it relaxed 210 poses with the bonds half made, tried to climb from 32 of them to saddles, and drove the bonds from 20 other starts, and found 31 paths, repeats included. The choices were of these sorts: at the grafted Si, with the molecule's hydrogen going straight to the Cl; at the grafted Si, with the molecule's proton passed on by an OH bonded to one Si. A second learned potential made 189 further searches for saddles and relaxed 200 poses of the adsorbed gas. 8 of the lowest paths were then tried in DFT. The record gives one that runs downhill from the gas if there is one, and otherwise the lowest, preferring those without side reactions. Each saddle has a negative curvature in DFT, and was followed down on both sides. A lower path, or another reaction altogether, may exist. Any barrier between the gas and the path's start wasn't searched for in DFT.", "zero_point_terms": "They are harmonic, from the vibrations of 14 atoms at and around the reacting bonds, with all the others held. Each is for r²SCAN+rVV10's own states, and needn't suit a method whose value is between others. DFT's are from central differences of 0.03 Å, which soften the turning of an X–H, so that a free H₂'s or HF's reads up to about 200i cm⁻¹. "}, "known_errors": ["This sort of step missed our check against measurements. Against 4 measured apparent activation energies, of silanes with silica's OH and of water with Al–CH₃, with zero-point terms added, r²SCAN+rVV10 was off by 0.27 eV on average (31% of their mean size), and too low in 2. On the same structures the error was 0.26 eV (30%) in HSE06-D3(BJ), 0.28 eV (33%) in rev-vdW-DF2, 0.48 eV (56%) in RPBE. Of 5 differences over 0.3 eV between those cases, r²SCAN+rVV10 had the right sign in 3, and was off by 0.45 eV (55%) on average. One reference was measured in supercritical CO₂, and one is our slope through two measured rates. No barrier of a metal precursor, or on a nitride, was checked. As a rough test of energies, one molecule's ligand exchanges in r²SCAN+rVV10 released this share of a whole cycle's measured heat, which includes the film's condensation: 72% for Al₂O₃. These checks, and any counts of repeated searches, are from calculations in our DFT code, another code. On our DFT code's structures for 81 cases, VASP's barriers and energies differed from that code's by a mean 0.016 eV in r²SCAN+rVV10 (1.4% of their mean size), by 0.009 eV or less in HSE06-D3(BJ) and RPBE (under 1%), and by 0.031 eV in rev-vdW-DF2 (3%). In the 38 quickest of 64 cases that were repeated whole, r²SCAN+rVV10's values differed by a median 0.013 eV (1%). But three of those searches ended with another path or site, and had values up to fourfold, or 1.5 eV, apart.", "In 97 random steps of this kind, searched with one potential, a second search with twice the tries found a path more than 0.1 eV lower, or one with no barrier, in 16, where barriers averaged 0.9 eV. Three slower ones hadn't ended, and neither search can find a mechanism that wasn't among its routes.", "In our DFT code, a finer k-mesh moved barriers and reaction energies by under 0.01 eV on average (under 1%), and by 0.17 eV at most.", "Energies are electronic ones, extrapolated to no smearing, with no zero-point, thermal or entropy terms and no spin–orbit coupling. They hold for this slab and coverage, and the slab's size wasn't varied for this case."], "doubts": ["Some of these results are doubtful; see the notes after them."], "reacting_bonds": {"site_and_mechanism": "at the grafted Si, with the molecule's proton passed on by an OH bonded to one Si", "bonds_to_form": ["Si101–O108", "H109–O99", "H100–Cl106"], "bonds_to_break": ["O108–H109", "O99–H100", "Si101–Cl106"]}, "outcome": "Two saddles were found on the path.", "values": [{"quantity": "barrier", "definition": "The energy of saddle 1 less that of the adsorbed complex. It's the path's largest rise from a minimum to a later saddle. The path itself starts 0.33 eV above the latter, and no barrier between those two was calculated. In RPBE, another of the path's saddles or minima gives a larger value, which is the one given.", "eV": {"r²SCAN+rVV10": 0.74, "HSE06-D3(BJ)": 0.81, "rev-vdW-DF2": 0.75, "RPBE": 0.97}, "agreement": "The slab's 3 methods with dispersion span 0.07 eV, or 9% of r²SCAN+rVV10's value.", "zero_point_term_to_add_eV": {"r²SCAN+rVV10": 0.05}}, {"quantity": "saddle's energy from the gas", "definition": "The energy of saddle 1 less that of the reactants apart. It's negative where the saddle lies below the gas's level. In RPBE, another of the path's saddles or minima gives a larger value, which is the one given.", "eV": {"r²SCAN+rVV10": 0.21, "HSE06-D3(BJ)": 0.32, "rev-vdW-DF2": 0.26, "RPBE": 0.79}, "agreement": "The slab's 3 methods with dispersion agree on the sign, and span 0.11 eV, or 52% of r²SCAN+rVV10's value. RPBE, without dispersion, has the same sign as r²SCAN+rVV10.", "zero_point_term_to_add_eV": {"r²SCAN+rVV10": 0.13}}, {"quantity": "reverse barrier", "definition": "The energy of saddle 1 less that of the path's end. It's the largest such rise on the way back from the path's end. In RPBE, another of the path's saddles or minima gives a larger value, which is the one given.", "eV": {"r²SCAN+rVV10": 0.79, "HSE06-D3(BJ)": 0.83, "rev-vdW-DF2": 0.8, "RPBE": 1.01}, "agreement": "The slab's 3 methods with dispersion span 0.04 eV, or 5% of r²SCAN+rVV10's value.", "zero_point_term_to_add_eV": {"r²SCAN+rVV10": 0.1}}, {"quantity": "adsorption energy", "definition": "The energy of the adsorbed complex less that of the reactants apart. It's negative where the gas binds, before it reacts. Only places near the reacting sites were searched.", "eV": {"r²SCAN+rVV10": -0.53, "HSE06-D3(BJ)": -0.49, "rev-vdW-DF2": -0.48, "RPBE": -0.19}, "agreement": "The slab's 3 methods with dispersion agree on the sign, and span 0.05 eV, or 9% of r²SCAN+rVV10's value. RPBE, without dispersion, has the same sign as r²SCAN+rVV10.", "zero_point_term_to_add_eV": {"r²SCAN+rVV10": 0.08}}, {"quantity": "reaction energy", "definition": "The energy of the products apart less that of the reactants apart. It's negative where the step releases energy. The surface after was relaxed from this path's end, and may not be in its lowest form.", "eV": {"r²SCAN+rVV10": -0.25, "HSE06-D3(BJ)": -0.15, "rev-vdW-DF2": -0.2, "RPBE": -0.25}, "agreement": "The slab's 3 methods with dispersion agree on the sign, and span 0.10 eV, or 40% of r²SCAN+rVV10's value. RPBE, without dispersion, has the same sign as r²SCAN+rVV10.", "zero_point_term_to_add_eV": {"r²SCAN+rVV10": -0.01}}, {"quantity": "reaction energy before anything leaves", "definition": "The energy of the path's end less that of the reactants apart.", "eV": {"r²SCAN+rVV10": -0.58, "HSE06-D3(BJ)": -0.51, "rev-vdW-DF2": -0.54, "RPBE": -0.22}, "agreement": "The slab's 3 methods with dispersion agree on the sign, and span 0.07 eV, or 12% of r²SCAN+rVV10's value. RPBE, without dispersion, has the same sign as r²SCAN+rVV10.", "zero_point_term_to_add_eV": {"r²SCAN+rVV10": 0.03}}, {"quantity": "desorption energy of what leaves", "definition": "The energy of the products apart less that of the path's end. It includes the surface's relaxation afterwards, and no barrier to it was searched for.", "eV": {"r²SCAN+rVV10": 0.34, "HSE06-D3(BJ)": 0.35, "rev-vdW-DF2": 0.34, "RPBE": -0.03}, "agreement": "The slab's 3 methods with dispersion agree on the sign, and span 0.01 eV, or 3% of r²SCAN+rVV10's value.", "zero_point_term_to_add_eV": {"r²SCAN+rVV10": -0.05}}], "rate_constants": {"about": "log₁₀ of rates in s⁻¹ over one saddle at one site, by harmonic transition-state theory. Each takes its method's energies, and r²SCAN+rVV10's quantum vibrations of the atoms that the zero-point terms cover, with those under 50 cm⁻¹ raised to that. The spread is that of the methods with dispersion. It isn't the whole error, since tunnelling, other paths, anharmonic motion and the other atoms' entropy are left out. None is given where a barrier is too low for the theory, or from a molecule that the method binds by under 3kT. They haven't been checked against measurements, and aren't rates of growth or etching.", "tables": [{"of": "From the gas over saddle 1. It's for a free site and an ideal gas at 1 Torr, and holds while adsorbed molecules mostly desorb again. None is given where they would mostly fill the site. In RPBE another saddle or minimum gives a larger rise, so there the step is probably slower.", "rates": [{"celsius": 100, "log10_per_second": {"r²SCAN+rVV10": -3.2, "HSE06-D3(BJ)": -4.7, "rev-vdW-DF2": -3.9, "RPBE": -9.1}, "spread_in_decades": 1.5}, {"celsius": 200, "log10_per_second": {"r²SCAN+rVV10": -2.4, "HSE06-D3(BJ)": -3.6, "rev-vdW-DF2": -3.0, "RPBE": -7.1}, "spread_in_decades": 1.2}, {"celsius": 300, "log10_per_second": {"r²SCAN+rVV10": -1.8, "HSE06-D3(BJ)": -2.9, "rev-vdW-DF2": -2.3, "RPBE": -5.7}, "spread_in_decades": 1.1}, {"celsius": 400, "log10_per_second": {"r²SCAN+rVV10": -1.5, "HSE06-D3(BJ)": -2.3, "rev-vdW-DF2": -1.9, "RPBE": -4.8}, "spread_in_decades": 0.8}]}, {"of": "From the adsorbed complex over saddle 1. The molecule can desorb instead, so this doesn't rank gases by how readily they react. In RPBE another saddle or minimum gives a larger rise, so there the step is probably slower.", "rates": [{"celsius": 100, "log10_per_second": {"r²SCAN+rVV10": 0.2, "HSE06-D3(BJ)": -0.8, "rev-vdW-DF2": 0.1, "RPBE": -1.1}, "spread_in_decades": 1.0}, {"celsius": 200, "log10_per_second": {"r²SCAN+rVV10": 2.3, "HSE06-D3(BJ)": 1.5, "rev-vdW-DF2": 2.2, "RPBE": null}, "spread_in_decades": 0.8}, {"celsius": 300, "log10_per_second": {"r²SCAN+rVV10": 3.6, "HSE06-D3(BJ)": 3.0, "rev-vdW-DF2": 3.6, "RPBE": null}, "spread_in_decades": 0.6}, {"celsius": 400, "log10_per_second": {"r²SCAN+rVV10": 4.6, "HSE06-D3(BJ)": 4.0, "rev-vdW-DF2": 4.5, "RPBE": null}, "spread_in_decades": 0.6}]}, {"of": "Backwards from the path's end over saddle 1. The molecule can desorb instead, so this doesn't rank gases by how readily they react. In RPBE another saddle or minimum gives a larger rise, so there the step is probably slower.", "rates": [{"celsius": 100, "log10_per_second": {"r²SCAN+rVV10": -0.6, "HSE06-D3(BJ)": -1.1, "rev-vdW-DF2": -0.8, "RPBE": null}, "spread_in_decades": 0.5}, {"celsius": 200, "log10_per_second": {"r²SCAN+rVV10": 1.9, "HSE06-D3(BJ)": 1.5, "rev-vdW-DF2": 1.8, "RPBE": null}, "spread_in_decades": 0.4}, {"celsius": 300, "log10_per_second": {"r²SCAN+rVV10": 3.5, "HSE06-D3(BJ)": 3.2, "rev-vdW-DF2": 3.4, "RPBE": null}, "spread_in_decades": 0.3}, {"celsius": 400, "log10_per_second": {"r²SCAN+rVV10": 4.6, "HSE06-D3(BJ)": 4.3, "rev-vdW-DF2": 4.6, "RPBE": null}, "spread_in_decades": 0.3}]}]}, "notes": ["A separate search over sites and conformers found no product of this equation alone that lies more than 0.05 eV below this path's.", "HSE06-D3(BJ)'s exact exchange is on VASP's coarser grid (PRECFOCK = Fast). "], "states": {"about": "All of these are r²SCAN+rVV10's, unless a key names another method. An atom's number is its place in the cell, and a bonded neighbour is any atom within about 1.3 times the sum of the covalent radii, which at a saddle can be a mere contact. Energies count from the surface before the step, with any arriving gas far away. An imaginary wavenumber is from DFT's curvature along a direction that the optimiser's model gave, so its size is roughly a lower limit. Stiff vibrations are the harmonic ones above 1300 cm⁻¹, of the atoms around the reacting bonds alone. A slab's gap and edges are those of the whole thin slab at its k-points, surface states and underside included, so they aren't the material's own. Where a molecule has no bound empty level, its LUMO is a state of its box. The dipole is the whole cell's, and is positive where its positive end is on top. Bader's charges are from VASP's smooth valence density, in basins that critic2 found, and in tests lay up to 0.23 e from those of our DFT code (about 6% of Si's, and 10% of H's). ", "in_order": [{"state": "the surface before the step", "is": "a minimum", "lengths_Å": {"H100–Cl106": 2.33, "O99–H100": 0.97, "Si101–Cl106": 2.07}, "stiff_vibrations_per_cm": [1430, 1433, 3028, 3112, 3128, 3681], "bonded_neighbours_Å": {"O99": "H100 0.97, Si79 1.63", "H100": "O99 0.97", "Si101": "O92 1.61, C102 1.83, Cl107 2.04, Cl106 2.07", "Cl106": "Si101 2.07"}, "bader_charges_e": {"O99": -1.48, "H100": 0.67, "Si101": 2.95, "Cl106": -0.75}, "gap_eV": {"r²SCAN+rVV10": 6.24, "HSE06-D3(BJ)": 7.38}, "band_edges_from_the_vacuum_eV": {"r²SCAN+rVV10": {"highest_filled": -8.14, "lowest_empty": -1.9}, "HSE06-D3(BJ)": {"highest_filled": -9.09, "lowest_empty": -1.7}}, "dipole_e_Å": -0.49}, {"state": "the arriving gas", "is": "a molecule of H₂O", "lengths_Å": {"O108–H109": 0.96}, "stiff_vibrations_per_cm": [1629, 3778, 3882], "bonded_neighbours_Å": {"O108": "H109 0.96, H110 0.96", "H109": "O108 0.96"}, "bader_charges_e": {"O108": -1.25, "H109": 0.62}, "homo_lumo_gap_eV": {"r²SCAN+rVV10": 7.19, "HSE06-D3(BJ)": 7.95}}, {"state": "the adsorbed complex", "is": "a minimum off the path, the lowest that was found with the gas whole, which may lie at another site", "energy_eV": -0.53, "lengths_Å": {"O108–H109": 0.97, "O108–H100": 1.76, "H109–Cl106": 2.35}, "bonded_neighbours_Å": {"H100": "O99 0.98", "Cl106": "Si101 2.07", "O108": "H110 0.96, H109 0.97", "H109": "O108 0.97"}, "bader_charges_e": {"H100": 0.71, "Cl106": -0.75, "O108": -1.29, "H109": 0.67, "sum over the atoms from the gas": 0.02}, "gap_eV": {"r²SCAN+rVV10": 6.28, "HSE06-D3(BJ)": 7.42}, "dipole_e_Å": -0.33}, {"state": "the path's start", "is": "a minimum", "energy_eV": -0.2, "lengths_Å": {"Si101–O108": 3.42, "H109–O99": 1.74, "H100–Cl106": 2.53, "O108–H109": 0.97, "O99–H100": 0.96, "Si101–Cl106": 2.07}}, {"state": "saddle 1", "is": "a saddle", "energy_eV": 0.21, "lengths_Å": {"Si101–O108": 1.94, "H109–O99": 1.77, "H100–Cl106": 2.27, "O108–H109": 0.98, "O99–H100": 0.97, "Si101–Cl106": 2.19}, "angles_deg": {"H109–O108–Si101": 123, "Cl106–Si101–O108": 81, "O108–H109–O99": 169, "H100–O99–H109": 87, "O99–H100–Cl106": 139, "Si101–Cl106–H100": 111}, "bonded_neighbours_Å": {"O99": "H100 0.97, Si79 1.62", "H100": "O99 0.97", "Si101": "O92 1.65, O108 1.94, C102 1.87, Cl107 2.13, Cl106 2.19", "Cl106": "Si101 2.19", "O108": "H109 0.98, H110 0.99, Si101 1.94", "H109": "O108 0.98"}, "bader_charges_e": {"O99": -1.48, "H100": 0.67, "Si101": 2.97, "Cl106": -0.75, "O108": -1.45, "H109": 0.71}, "gap_eV": {"r²SCAN+rVV10": 5.04, "HSE06-D3(BJ)": 5.86}, "dipole_e_Å": -0.81}, {"state": "intermediate 1", "is": "a minimum", "energy_eV": 0.03, "lengths_Å": {"Si101–O108": 1.78, "H109–O99": 1.64, "H100–Cl106": 1.96, "O108–H109": 1.0, "O99–H100": 1.0, "Si101–Cl106": 2.4}}, {"state": "saddle 2", "is": "a saddle", "energy_eV": 0.04, "lengths_Å": {"Si101–O108": 1.74, "H109–O99": 1.52, "H100–Cl106": 1.82, "O108–H109": 1.03, "O99–H100": 1.03, "Si101–Cl106": 2.72}, "angles_deg": {"H109–O108–Si101": 126, "Cl106–Si101–O108": 82, "O108–H109–O99": 173, "H100–O99–H109": 85, "O99–H100–Cl106": 158, "Si101–Cl106–H100": 94}, "bonded_neighbours_Å": {"O99": "H100 1.03, Si79 1.62", "H100": "O99 1.03", "Si101": "O92 1.62, O108 1.74, C102 1.84, Cl107 2.11, Cl106 2.72", "Cl106": "Si101 2.72", "O108": "H110 1.02, H109 1.03, Si101 1.74", "H109": "O108 1.03"}, "bader_charges_e": {"O99": -1.49, "H100": 0.64, "Si101": 2.98, "Cl106": -0.73, "O108": -1.5, "H109": 0.73}, "gap_eV": {"r²SCAN+rVV10": 4.83, "HSE06-D3(BJ)": 5.66}, "dipole_e_Å": -0.44}, {"state": "the path's end", "is": "a minimum", "energy_eV": -0.58, "lengths_Å": {"Si101–O108": 1.64, "H109–O99": 0.98, "H100–Cl106": 1.31, "O108–H109": 1.79, "O99–H100": 1.8, "Si101–Cl106": 4.14}, "stiff_vibrations_per_cm": [1435, 1441, 2548, 3033, 3124, 3124, 3346, 3409], "bonded_neighbours_Å": {"O99": "H109 0.98, Si79 1.62", "H100": "Cl106 1.31", "Si101": "O92 1.64, O108 1.64, C102 1.83, Cl107 2.06", "Cl106": "H100 1.31", "O108": "H110 0.98, Si101 1.64", "H109": "O99 0.98"}, "bader_charges_e": {"O99": -1.48, "H100": 0.38, "Si101": 3.04, "Cl106": -0.4, "O108": -1.5, "H109": 0.69}, "gap_eV": {"r²SCAN+rVV10": 5.97, "HSE06-D3(BJ)": 6.88}, "dipole_e_Å": -0.45}, {"state": "the surface after the step", "is": "a minimum", "lengths_Å": {"Si101–O108": 1.64, "H109–O99": 0.98, "O108–H109": 1.75}, "stiff_vibrations_per_cm": [1433, 1438, 3032, 3116, 3129, 3381, 3456], "bonded_neighbours_Å": {"O99": "H109 0.98, Si79 1.60", "Si101": "O108 1.64, O92 1.64, C102 1.83, Cl107 2.05", "O108": "H110 0.98, Si101 1.64", "H109": "O99 0.98"}, "bader_charges_e": {"O99": -1.51, "Si101": 3.05, "O108": -1.51, "H109": 0.7}, "gap_eV": {"r²SCAN+rVV10": 6.2, "HSE06-D3(BJ)": 7.16}, "band_edges_from_the_vacuum_eV": {"r²SCAN+rVV10": {"highest_filled": -8.18, "lowest_empty": -1.98}, "HSE06-D3(BJ)": {"highest_filled": -8.94, "lowest_empty": -1.78}}, "dipole_e_Å": -0.56}, {"state": "the leaving gas", "is": "a molecule of HCl", "lengths_Å": {"H100–Cl106": 1.28}, "stiff_vibrations_per_cm": [2974], "bonded_neighbours_Å": {"H100": "Cl106 1.28", "Cl106": "H100 1.28"}, "bader_charges_e": {"H100": 0.3, "Cl106": -0.3}, "homo_lumo_gap_eV": {"r²SCAN+rVV10": 7.79, "HSE06-D3(BJ)": 8.3}}]}, "structures": {"about": "Positions in Å of the reacting groups and the atoms that hold them, with the vacuum along +z. The slab is periodic in its plane, so two bonded atoms may be printed a cell apart. The minima and saddles are r²SCAN+rVV10's.", "the path's start": "Si79 11.32 6.46 14.92; O92 11.23 0.71 15.80; O99 11.77 5.26 15.92; H100 12.64 4.86 15.87; Si101 12.44 1.29 16.68; C102 13.50 -0.06 17.32; Cl106 13.58 2.55 15.50; Cl107 11.71 2.40 18.24; O108 9.91 3.32 15.60; H109 10.61 3.96 15.81; H110 9.43 3.18 16.43", "saddle 1": "Si79 11.24 6.51 14.88; O92 11.26 0.85 15.75; O99 11.32 5.21 15.86; H100 12.16 4.86 16.20; Si101 11.40 1.42 17.29; C102 12.59 0.22 18.07; Cl106 12.90 3.02 17.30; Cl107 9.72 0.80 18.44; O108 10.23 2.94 16.93; H109 10.54 3.74 16.46; H110 9.26 2.78 16.78", "saddle 2": "Si79 11.23 6.51 14.89; O92 11.20 0.73 15.78; O99 11.37 5.22 15.87; H100 12.17 4.58 15.73; Si101 11.18 1.67 17.10; C102 12.54 1.67 18.33; Cl106 13.07 3.00 15.66; Cl107 9.58 0.77 18.14; O108 10.27 3.13 16.82; H109 10.65 4.00 16.40; H110 9.28 2.99 16.61", "the path's end": "Si79 11.33 6.33 14.92; O92 11.17 0.85 15.82; O99 11.84 5.08 15.83; H100 13.31 4.06 15.64; Si101 10.87 1.61 17.24; C102 12.35 1.69 18.30; Cl106 14.28 3.19 15.53; Cl107 9.38 0.52 18.17; O108 10.26 3.11 16.94; H109 11.20 4.45 16.22; H110 9.31 3.10 16.71"}, "notes_on_the_results": {"doubts": ["Another proposed path, which might be lower, came to nothing in DFT. The path has a hump, at which no saddle was found."]}, "run_times": ["search for the lowest product with the learned potential PET-MAD and D3(BJ), 2 runs (109 to 110 atoms): 347 to 599 s each on 16 vCPUs (AMD EPYC, Intel Xeon).", "first guesses at the step's saddles with the learned potential PET-MAD and D3(BJ), 2 runs (109 to 110 atoms): 489 to 649 s each on 16 vCPUs (AMD EPYC).", "relaxations with a learned potential, and not DFT, 3 runs (107 to 110 atoms): 37 to 49 s each on one shared H100.", "checks of the proposed structures with the learned potential PET-MAD and D3(BJ), 3 runs (109 to 110 atoms): 45 to 1,124 s each on 8 vCPUs (AMD EPYC, Intel Xeon).", "search for the step's paths with the learned potential PET-MAD and D3(BJ) (110 atoms): 7,334 s on 16 vCPUs (AMD EPYC).", "searches for saddles and their ends with a learned potential, and not DFT, 3 runs (110 atoms): 31 to 255 s each on one shared H100.", "single points of a molecule or a capped cluster in HSE06-D3(BJ), ωB97M-V, r²SCAN+rVV10, in a triple-zeta basis, in PySCF (3 atoms): 15 s on 8 vCPUs (AMD EPYC).", "CCSD(T) of a molecule or a capped cluster in a triple-zeta basis, with MP2 in a quadruple-zeta one, in PySCF (3 atoms): 9 s on 8 vCPUs (AMD EPYC)."]}